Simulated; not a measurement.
{"formula": "CsLi6BiO6", "space_group": "R-3m", "property": "electric field gradients and quadrupole couplings", "method": {"name": "r²SCAN", "program": "dft", "known_error": "In our tests on 74 crystals, 83 quadrupole couplings of various elements lay typically 10% from the measured ones, and within 25% four times in five, though small ones can be far off."}, "notes": ["The gradients are for atoms at rest. Vzz is the tensor's principal value of largest size. A coupling is the size of eQVzz/h, for the isotope's tabulated quadrupole moment Q (Stone, IAEA, INDC(NDS)-0833, 2021, and for Bi arXiv:2503.19488). The gradients are calculated with harder PAW data than usual, which can change the gradients at elements other than Bi by about a tenth.", "Spin–orbit coupling is left out, which can move the gradients at and beside Bi. In our tests it moved some heavy elements' by next to nothing, and Bi's in Bi₂Se₃ by over half.", "The remaining notes are on the crystal's structure and ground state.", "The gap in r²SCAN is typically 20 to 30% too narrow, by our tests."], "structure": {"cell": {"a": 8.535, "c": 7.417}, "sites": [["Cs", "3a", 0, 0, 0], ["Li", "18g", 0.3434, 0, 0.5], ["Bi", "3b", 0, 0, 0.5], ["O", "18h", 0.1232, 0.8768, 0.652]], "relaxed_in": "r²SCAN", "starting_structure": "a calculated one, made by putting other elements into a structure from the Materials Project or the Crystallography Open Database and relaxing it with the learned potential PET-OMat"}, "values": {"sites": {"Cs": {"Vzz_1e21_V_per_m2": -5.41, "asymmetry": 0.0, "isotope": "133Cs", "quadrupole_coupling_size_MHz": 0.449, "highest_NQR_line_MHz": 0.096}, "Li": {"Vzz_1e21_V_per_m2": 0.19, "asymmetry": 0.28, "isotope": "7Li", "quadrupole_coupling_size_MHz": 0.183, "highest_NQR_line_MHz": 0.093}, "Bi": {"Vzz_1e21_V_per_m2": 10.4, "asymmetry": 0.0, "Vzz_axis": "along c", "isotope": "209Bi", "quadrupole_coupling_size_MHz": 107, "highest_NQR_line_MHz": 17.8}, "O": {"Vzz_1e21_V_per_m2": 9.31, "asymmetry": 0.05, "isotope": "17O", "quadrupole_coupling_size_MHz": 5.76, "highest_NQR_line_MHz": 1.73}}}, "ground_state": {"method": "r²SCAN", "program": "dft", "energy_above_hull_meV_per_atom": 0, "magnetic_order": "none"}, "notes_on_the_results": {"notes": ["By Löwdin's projections, Bi's p orbital along the axis of Vzz holds 0.57 electrons, and the two across it 0.59 each on average. These counts move charge from anions to cations, so they compare only between sites with like neighbours, and to about 0.03 electron. In our tests an imbalance of under 0.2 electron followed the gradient poorly."]}, "run_times": {"this_property": ["r²SCAN single point with electric field gradients (14 atoms, 7×7×7 k-mesh, 800 eV cutoff): 40 s on 4 vCPUs (Intel Xeon).", "r²SCAN single point (14 atoms, 7×7×7 k-mesh): 18 s on 4 vCPUs (Intel Xeon).", "Together these used 3.9 vCPU-minutes."]}}